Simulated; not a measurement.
{"formula": "CsRbTeSe3", "space_group": "C2/m", "property": "orbital make-up of the electronic states", "method": {"name": "r²SCAN+rVV10, with Löwdin's projections of the states", "program": "our DFT code", "known_error": "In our tests on 61 crystals, our DFT code and VASP agreed within 0.05 eV on a centre and 1 point on a share nine times in ten, but another choice of orbitals often changes a share by 10 to 60% of itself, and typically moves a centre by 0.1 eV, or by 0.3 for an early metal's d and 0.7 for a metal's p."}, "notes": ["Our DFT code projects the states on free atoms' orbitals, made orthogonal by Löwdin's method, and our own script averages over energy, so counts and shares are approximate.", "A shell's centre is the mean energy of the middle 80% of its filled states, over all its element's atoms, and its marks are the means around their 10% and 90% points. Its count includes its share of the bonds, so a formally empty shell has one too.", "Energies are from the valence-band top, and states are counted down to −17 eV. A shell may have gaps between its marks, so its centre is a mean and needn't be a level. Weight in a distant band can pull a mark far out, and the centre too.", "The shares of the highest filled and the lowest empty state are means over any states that are degenerate with them. Those within 0.3 eV can differ, since a flatter band nearby can outweigh that state.", "The rest of the states lies in shells that aren't named, such as most elements' outer s, or in no orbital, as between the atoms. Most metals' empty p shells aren't projected on, so their neighbours' counts and shares take in part of that weight.", "The empty d shell of Cs isn't projected on, so the other atoms' shares take in part of that weight.", "These states are calculated without spin–orbit coupling, which would split Cs 5p, Rb 4p, Se 4p and Te 5p.", "The remaining notes are on the crystal's structure and ground state.", "The gap in r²SCAN+rVV10 is typically 20 to 30% too narrow, by our tests."], "structure": {"cell": {"a": 10.905, "b": 8.445, "c": 11.093, "beta": 107.11}, "sites": [["Cs", "4i", 0.1846, 0, 0.5905], ["Rb", "4g", 0, 0.2457, 0], ["Te", "4i", 0.3921, 0, 0.2914], ["Se", "4i", 0.2732, 0, 0.0625], ["Se", "8j", 0.0362, 0.2634, 0.3154]], "relaxed_in": "r²SCAN+rVV10", "starting_structure": "a calculated one from the Alexandria database"}, "values": {"filled_shells": {"Cs 5p": {"electrons_per_atom": 6.0, "centre_eV": -7.76, "lower_mark_eV": -8.0, "upper_mark_eV": -7.5}, "Rb 4p": {"electrons_per_atom": 6.0, "centre_eV": -10.12, "lower_mark_eV": -10.3, "upper_mark_eV": -10.0}, "Te 5s": {"electrons_per_atom": 1.8, "centre_eV": -11.71, "lower_mark_eV": -14.0, "upper_mark_eV": -7.0}, "Te 5p": {"electrons_per_atom": 3.4, "centre_eV": null, "lower_mark_eV": null, "upper_mark_eV": -2.7}, "Se 4p": {"electrons_per_atom": 4.8, "centre_eV": -1.18, "lower_mark_eV": -4.2, "upper_mark_eV": -0.2}}, "shares_within_0.3_eV_of_the_valence_band_top_percent": {"Se 4p": 94, "Te 5p": 2, "Te 5s": 1, "the rest": 3}, "shares_within_0.3_eV_of_the_conduction_band_bottom_percent": {"Se 4p": 48, "Te 5p": 29, "Te 5s": 7, "the rest": 15}, "shares_of_the_highest_filled_state_percent": {"Se 4p": 98, "the rest": 2}, "shares_of_the_lowest_empty_state_percent": {"Se 4p": 46, "Te 5p": 31, "Te 5s": 7, "the rest": 16}}, "ground_state": {"method": "r²SCAN+rVV10", "program": "our DFT code", "energy_above_hull_meV_per_atom": 51, "magnetic_order": "none"}, "notes_on_the_results": {"notes": ["Part of Te 5p lies far down, among the s bands, which pull its lower mark down to −9.9 eV, and can pull its centre too, which comes out at −4.00 eV, so neither is given as a value.", "The highest energy at which Cs 5p holds most of the states is −7.41 eV, and the next band begins 3.40 eV above that. The highest energy at which Rb 4p holds most of the states is −10.01 eV, and the next band begins 0.55 eV above that."]}, "run_times": {"this_property": ["Our DFT code, r²SCAN+rVV10 single point with density of states (12 atoms, 48 k-points, 486-point k-mesh for the density of states): 71 s on 16 vCPUs (Intel Xeon)."]}}